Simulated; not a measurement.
{"formula": "C16H11CdIN2O", "space_group": "P-1", "property": "Bader charges", "method": {"name": "r²SCAN+rVV10, with Bader's analysis of the density", "program": "our DFT code", "known_error": "In our tests on over 100 crystals, our DFT code's and VASP's mean charges of an element differed by 0.01 e in the median, and by about 0.3 e at most, in perchlorates, where our DFT code's match a calculation with all the electrons."}, "notes": ["Sites are numbered by element in the order of the structure's list, and are given only where an element's atoms differ by 0.05 e or more.", "A Bader charge is not an oxidation state: in a salt it's usually smaller, and in an alloy it also counts how the atoms share the space.", "Our own script averages the atoms' charges, and gives any maximum of the density on a bond between two like atoms of a non-metal or metalloid to those atoms.", "The values leave out spin–orbit coupling.", "The remaining notes are on the crystal's structure and ground state.", "The gap in r²SCAN+rVV10 is typically 20 to 30% too narrow, by our tests."], "structure": {"cell": {"a": 8.531, "b": 9.004, "c": 10.183, "alpha": 78.18, "beta": 77.79, "gamma": 76.69}, "sites": [["N", "2i", 0.0698, 0.1855, 0.231], ["N", "2i", 0.2849, 0.7044, 0.8392], ["H", "2i", 0.0077, 0.1056, 0.0765], ["H", "2i", 0.092, 0.826, 0.1739], ["H", "2i", 0.1401, 0.2451, 0.3919], ["H", "2i", 0.2035, 0.7583, 0.387], ["H", "2i", 0.2563, 0.4483, 0.2716], ["H", "2i", 0.2504, 0.7341, 0.5907], ["H", "2i", 0.2817, 0.0737, 0.5559], ["H", "2i", 0.4122, 0.0706, 0.096], ["H", "2i", 0.4103, 0.237, 0.8611], ["H", "2i", 0.4708, 0.5665, 0.3132], ["H", "2i", 0.4864, 0.9898, 0.6848], ["Cd", "2i", 0.0852, 0.5688, 0.8281], ["C", "2i", 0.0591, 0.0709, 0.1695], ["C", "2i", 0.1057, 0.9165, 0.2235], ["C", "2i", 0.1345, 0.1492, 0.3443], ["C", "2i", 0.1691, 0.8789, 0.3433], ["C", "2i", 0.189, -0.0031, 0.4051], ["C", "2i", 0.2563, 0.5658, 0.0667], ["C", "2i", 0.2581, 0.9713, 0.5285], ["C", "2i", 0.2831, 0.8352, 0.6126], ["C", "2i", 0.3101, 0.5305, 0.1914], ["C", "2i", 0.3303, 0.6757, 0.9627], ["C", "2i", 0.34, 0.8126, 0.7415], ["C", "2i", 0.4309, 0.5994, 0.215], ["C", "2i", 0.4465, 0.7509, 0.9908], ["C", "2i", 0.4463, 0.9003, 0.7648], ["C", "2i", 0.4982, 0.7091, 0.1181], ["C", "2i", 0.4987, 0.133, 0.1134], ["O", "2i", 0.1425, 0.5054, 0.0405], ["I", "2i", 0.1874, 0.398, 0.6221]], "relaxed_in": "r²SCAN+rVV10", "starting_structure": "a measured one from the Crystallography Open Database"}, "values": {"mean_charges_e": {"N": -1.34, "H": 0.07, "Cd": 1.17, "C": 0.16, "O": -1.25, "I": -0.55}, "charges_of_unlike_sites_e": {"C1": 0.52, "C2": -0.01, "C3": 0.55, "C4": -0.03, "C5": 0.0, "C6": 0.7, "C7": -0.04, "C8": -0.04, "C9": -0.04, "C10": 0.5, "C11": 0.58, "C12": -0.04, "C13": -0.01, "C14": -0.03, "C15": -0.03, "C16": -0.04}, "mean_basin_volumes_Å3": {"N": 13.1, "H": 6.7, "Cd": 17.7, "C": 10.3, "O": 15.3, "I": 55.0}}, "ground_state": {"method": "r²SCAN+rVV10", "program": "our DFT code", "energy_above_hull_meV_per_atom": 195, "magnetic_order": "none"}, "notes_on_the_results": {"notes": ["The basins leave out 4% of the cell, where the density is under 0.001 electrons per bohr³.", "The remaining notes are on the crystal's structure and ground state.", "Its volume ends 5% smaller than in the measured structure from which it began. The calculation leaves out thermal and zero-point expansion."]}, "run_times": {"this_property": ["Our DFT code, r²SCAN+rVV10 single point with Bader charges (64 atoms, 60 k-points): 50 s on 16 vCPUs (AMD EPYC)."]}}